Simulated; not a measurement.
{"formula": "C8H15Cl3HgN2", "space_group": "Cc", "property": "Bader charges", "method": {"name": "r²SCAN+rVV10, with Bader's analysis of the density", "program": "our DFT code", "known_error": "In our tests on over 100 crystals, our DFT code's and VASP's mean charges of an element differed by 0.01 e in the median, and by about 0.3 e at most, in perchlorates, where our DFT code's match a calculation with all the electrons."}, "notes": ["Sites are numbered by element in the order of the structure's list, and are given only where an element's atoms differ by 0.05 e or more.", "A Bader charge is not an oxidation state: in a salt it's usually smaller, and in an alloy it also counts how the atoms share the space.", "Our own script averages the atoms' charges, and gives any maximum of the density on a bond between two like atoms of a non-metal or metalloid to those atoms.", "The values leave out spin–orbit coupling.", "The remaining notes are on the crystal's structure and ground state.", "The gap in r²SCAN+rVV10 is typically 20 to 30% too narrow, by our tests."], "values": {"mean_charges_e": {"N": -1.34, "H": 0.06, "Hg": 0.89, "C": 0.32, "Cl": -0.58}, "charges_of_unlike_sites_e": {"H1": 0.21, "H2": 0.16, "H3": 0.03, "H4": 0.16, "H5": 0.01, "H6": 0.06, "H7": 0.0, "H8": 0.0, "H9": 0.07, "H10": 0.01, "H11": 0.01, "H12": 0.01, "H13": 0.09, "H14": 0.08, "H15": 0.09, "C1": 1.09, "C2": 0.39, "C3": 0.39, "C4": 0.03, "C5": 0.34, "C6": -0.02, "C7": 0.04, "C8": 0.3}, "mean_basin_volumes_Å3": {"N": 11.1, "H": 6.5, "Hg": 22.3, "C": 9.3, "Cl": 31.9}}, "structure": {"cell": {"a": 17.136, "b": 10.493, "c": 7.277, "beta": 104.73}, "sites": [["N", "4a", 0, 0.1477, 0], ["N", "4a", 0.1088, 0.1974, 0.9182], ["H", "4a", 0.0281, 0.3442, 0.9625], ["H", "4a", 0.0127, 0.0553, 0.503], ["H", "4a", 0.0985, 0.3306, 0.585], ["H", "4a", 0.1546, 0.0094, 0.8989], ["H", "4a", 0.1546, 0.4136, 0.3115], ["H", "4a", 0.1709, 0.367, 0.9194], ["H", "4a", 0.1433, 0.179, 0.5883], ["H", "4a", 0.2411, 0.4255, 0.6453], ["H", "4a", 0.2286, 0.2275, 0.923], ["H", "4a", 0.185, 0.2541, 0.295], ["H", "4a", 0.256, 0.3773, 0.313], ["H", "4a", 0.2767, 0.2705, 0.6266], ["H", "4a", 0.389, 0.2625, 0.4692], ["H", "4a", 0.3902, 0.4296, 0.512], ["H", "4a", 0.4331, 0.3229, 0.7016], ["Hg", "4a", 0.3873, 0.0789, 0.0251], ["C", "4a", 0.0434, 0.2445, 0.9613], ["C", "4a", 0.0382, 0.0353, 0.9791], ["C", "4a", 0.1068, 0.0666, 0.9278], ["C", "4a", 0.1539, 0.2764, 0.6432], ["C", "4a", 0.1704, 0.2718, 0.8587], ["C", "4a", 0.2039, 0.346, 0.3621], ["C", "4a", 0.2242, 0.3328, 0.5775], ["C", "4a", 0.4231, 0.3408, 0.5498], ["Cl", "4a", 0.2858, 0.0449, 0.2888], ["Cl", "4a", 0.3932, 0.3107, 0.0518], ["Cl", "4a", 0.4896, 0.0469, 0.7706]], "relaxed_in": "r²SCAN+rVV10", "starting_structure": "a measured one from the Crystallography Open Database"}, "ground_state": {"method": "r²SCAN+rVV10", "program": "our DFT code", "energy_above_hull_meV_per_atom": 156, "magnetic_order": "none"}, "notes_on_the_results": {"notes": ["The remaining notes are on the crystal's structure and ground state.", "Its volume ends 5% smaller than in the measured structure from which it began. The calculation leaves out thermal and zero-point expansion."]}, "run_times": {"this_property": ["Our DFT code, r²SCAN+rVV10 single point with Bader charges (58 atoms, 60 k-points): 38 s on 16 vCPUs (AMD EPYC)."]}}